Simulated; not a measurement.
{"formula": "Ca2Pt3CuSn4", "space_group": "P-4m2", "property": "Bader charges", "method": {"name": "r²SCAN, with Bader's analysis of the density", "program": "our DFT code", "known_error": "In our tests on over 100 crystals, our DFT code's and VASP's mean charges of an element differed by 0.01 e in the median, and by about 0.3 e at most, in perchlorates, where our DFT code's match a calculation with all the electrons."}, "notes": ["Sites are numbered by element in the order of the structure's list, and are given only where an element's atoms differ by 0.05 e or more.", "A Bader charge is not an oxidation state: in a salt it's usually smaller, and in an alloy it also counts how the atoms share the space.", "Our own script averages the atoms' charges, and gives any maximum of the density on a bond between two like atoms of a non-metal or metalloid to those atoms.", "Electrons between the atoms, as in an electride, count as an atom's unless the density has a maximum there.", "The values leave out spin–orbit coupling."], "values": {"mean_charges_e": {"Ca": 1.46, "Pt": -1.43, "Cu": -0.24, "Sn": 0.4}, "charges_of_unlike_sites_e": {"Pt1": -1.26, "Pt2": -1.51, "Sn1": 0.57, "Sn2": 0.56, "Sn3": 0.23}, "mean_basin_volumes_Å3": {"Ca": 15.0, "Pt": 28.3, "Cu": 17.5, "Sn": 22.1}}, "structure": {"cell": {"a": 4.522, "c": 10.795}, "sites": [["Ca", "2g", 0, 0.5, 0.2398], ["Pt", "1a", 0, 0, 0], ["Pt", "2g", 0, 0.5, 0.6324], ["Cu", "1b", 0.5, 0.5, 0], ["Sn", "1c", 0.5, 0.5, 0.5], ["Sn", "1d", 0, 0, 0.5], ["Sn", "2g", 0, 0.5, 0.8744]], "relaxed_in": "r²SCAN", "starting_structure": "a calculated one from the Alexandria database"}, "ground_state": {"method": "r²SCAN", "program": "our DFT code", "energy_above_hull_meV_per_atom": 64, "magnetic_order": "none"}, "run_times": {"this_property": ["Our DFT code, r²SCAN single point with Bader charges (10 atoms, 384 k-points): 41 s on 4 vCPUs (AMD EPYC)."]}}